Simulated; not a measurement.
{"formula": "Fe2Mo3O8", "space_group": "P6_3mc", "property": "relaxed structure and ground state", "method": {"name": "r²SCANh", "program": "dft", "in_general": "The crystal is relaxed with density functional theory in a plane-wave PAW code, using r²SCANh, a hybrid of r²SCAN with a tenth of exact exchange, with spin. DFT starts from a learned potential's guess (PET-MAD or PET-OMat) where that lies near the starting structure, and from the starting structure too where the guess goes far. A few collinear magnetic orders are tried wherever a moment survives, and the relaxation keeps the starting symmetry unless such an order lowers it. All this is at 0 K, for perfectly ordered crystals, without zero-point energy, spin–orbit coupling, a Hubbard U or long-range dispersion forces. Here r²SCAN relaxes each crystal first and searches its magnetic orders. r²SCANh then relaxes it again on a coarser k-mesh, and its energy is corrected to the usual mesh by the change that r²SCAN shows between the two. That leaves an error of about 2 meV per atom in an insulator, and up to 20 in a metal. Where both functionals give a crystal no moments and a gap of over 0.15 eV, and r²SCAN shows that the coarser mesh displaces its structure, that is corrected in the same way."}, "caution": "Some of these results are doubtful; see the notes after them.", "values": {"volume_Å3_per_atom": 11.05, "density_g_per_cm3": 6.1, "formation_energy_eV_per_atom": -1.943, "band_gap_eV": 1.2, "least_direct_gap_eV": 1.23, "magnetic_order": "antiferromagnetic", "net_spin_moment_μB_per_formula_unit": 0.0, "largest_atomic_spin_moment_μB": 3.46}, "structure": {"cell": {"a": 5.749, "c": 10.041}, "sites": [["Fe", "2b", "1/3", "2/3", 0], ["Fe", "2b", "1/3", "2/3", 0.4393], ["Mo", "6c", 0.145, 0.855, 0.7025], ["O", "2a", 0, 0, 0.0622], ["O", "2b", "1/3", "2/3", 0.8055], ["O", "6c", 0.1669, 0.8331, 0.3181], ["O", "6c", 0.4883, 0.5117, 0.5893]], "relaxed_in": "r²SCANh", "starting_structure": "a measured one from the Crystallography Open Database", "before_relaxation": {"space_group": "P6_3mc", "cell": {"a": 5.781, "c": 10.06}, "sites": [["Fe", "2b", "1/3", "2/3", 0], ["Fe", "2b", "1/3", "2/3", 0.4384], ["Mo", "6c", 0.146, 0.854, 0.7004], ["O", "2a", 0, 0, 0.0581], ["O", "2b", "1/3", "2/3", 0.8018], ["O", "6c", 0.1665, 0.8335, 0.3152], ["O", "6c", 0.4872, 0.5128, 0.5859]]}}, "measured": ["Measured at an unlisted temperature: a = 5.781 Å and c = 10.060 Å (Kanazawa and Sasaki, Acta Crystallographica C, 1986; COD 9007714). The relaxed volume is 1.3% smaller. In the measured cell, the relaxed fractional coordinates put every atom within 0.03 Å of its measured place."], "notes_on_the_results": {"notes": ["Relaxed Fe₂Mo₃O₈: space group P6_3mc, 26 atoms in the primitive cell, 11.05 Å³ per atom, 6.10 g/cm³", "Neighbours: Fe1 has 4 O (1 at 1.95 and 3 at 1.99 Å) [FeO₄ tetrahedron, angles 101 to 117°]. Fe2 has 6 O (3 at 2.06 and 3 at 2.16 Å) [FeO₆ octahedron, angles 77 to 97°]. Mo has 6 O at 1.95 to 2.14 Å and 2 Mo at 2.50 Å [MoO₆ octahedron, angles 78 to 101°]. O1 has 3 Mo at 2.02 Å. O2 has 1 Fe at 1.95 Å and 3 Mo at 2.14 Å. O3 has 2 Mo at 1.95 Å and 1 Fe at 2.06 Å. O4 has 2 Fe at 1.99 and 2.16 Å and 2 Mo at 2.07 Å. The shortest Fe–Mo distance is 3.24 Å and Fe–Fe 3.37 Å.", "DFT ends in this structure both from the starting structure and from a learned potential's guess. Those two relaxations were in r²SCAN, from whose result r²SCANh went on.", "Formation energy: −1.943 eV per atom, from ferromagnetic bcc Fe (space group Im-3m), bcc Mo (space group Im-3m) and O₂ molecules.", "Magnetism: antiferromagnetic, with no net moment. Spins are opposed in all of the Fe1–Fe2 pairs at 3.37 Å and in none at 4.41 Å. The spins form alternating (100) layers, 1.7 to 3.3 Å apart. The moments within atomic spheres, whose radii are about 0.4 of each atom's shortest bond and so grow with it, are Fe1 ±3.29, Fe2 ±3.46, O2 ±0.04, O3 ±0.03 μB. r²SCAN searched the magnetic orders from 21 collinear starts, and its best with opposed spins was then relaxed in r²SCANh, as were parallel spins. In r²SCANh it lies 8.6 meV per Fe below them.", "This order shifts atoms by up to 0.07 Å, which is averaged out in the structure above. Before that averaging, Fe2 has 6 O at 2.04 to 2.18 Å; Fe1 has 4 O (1 at 1.95, 2 at 1.98 and 1 at 2.02 Å).", "r²SCAN had relaxed the crystal to 11.01 Å³ per atom.", "The first relaxation, in r²SCAN, ended with no gap, so r²SCANh was also started from the starting structure. That start ended within 4 meV per atom of the first, which is too near to rank them on these k-meshes. The first one's result is given.", "Band gap (r²SCANh): 1.20 eV, indirect. The least direct gap is 1.23 eV, at L. On this structure r²SCAN's gap is 0.25 eV, and its least direct gap is 0.30 eV."]}, "run_times": {"this_calculation": ["r²SCAN single point, 22 runs (26 atoms, spin-polarised): from 43 s to 5.4 min (both of those: 75 k-points, light settings) on 4 vCPUs, summing to 33 min.", "r²SCAN single point, 6 runs (spin-polarised): from 70 s (26 atoms, 384 k-points) to 7.8 min (26 atoms, 405 k-points) on 16 vCPUs, summing to 17 min.", "r²SCAN relaxation, 4 runs (26 atoms, spin-polarised): from 1.7 min (196 k-points, 5 steps) to 7.7 min (144 k-points, 9 steps) on 16 vCPUs (AMD EPYC), summing to 16 min.", "r²SCAN relaxation, with its SCF unconverged (26 atoms, 75 k-points, spin-polarised, 1 step): 2.0 min on 16 vCPUs (AMD EPYC).", "r²SCAN single point, 10 runs (26 atoms, light settings): from 13 s (75 k-points) to 61 s (48 k-points, spin-polarised) on 4 vCPUs, summing to 5.5 min.", "r²SCAN single point, 45 runs (spin-polarised): from 10 s (26 atoms, 108 k-points, light settings) to 3.3 min (52 atoms, 160 k-points) on 16 vCPUs, summing to 47 min.", "r²SCAN relaxation, 20 runs (spin-polarised): from 32 s (52 atoms, 45 k-points, 2 steps) to 5.3 min (52 atoms, 45 k-points, 12 steps) on 16 vCPUs, summing to 34 min.", "r²SCAN+U single point (26 atoms, 48 k-points, spin-polarised): 5.5 min on 4 vCPUs (AMD EPYC).", "r²SCAN+U single point, 4 runs (26 atoms, 48 k-points, spin-polarised): 3.6 to 7.5 min each on 16 vCPUs (AMD EPYC), summing to 22 min.", "r²SCAN+U search for the lowest filling of the orbitals, 2 runs (26 atoms, 18 k-points, spin-polarised, light settings): 81 s to 17 min each on 4 vCPUs (AMD EPYC).", "r²SCAN+U single point, 10 runs (26 atoms): from 11 s (32 k-points, light settings) to 74 s (48 k-points, spin-polarised) on 4 vCPUs (AMD EPYC), summing to 7.8 min.", "r²SCAN+U single point, 8 runs (spin-polarised): from 12 s (26 atoms, 32 k-points, light settings) to 3.0 min (26 atoms, 196 k-points) on 16 vCPUs, summing to 9.3 min.", "r²SCAN+U single point, with its SCF unconverged, 2 runs (26 atoms, 48 k-points, spin-polarised): 6.8 to 11 min each on 4 vCPUs.", "r²SCANh single point, 3 runs (spin-polarised): from 91 s (52 atoms, 12 k-points) to 3.2 min (26 atoms, 75 k-points) on 32 vCPUs, summing to 7.2 min.", "r²SCANh single point (26 atoms, 32 k-points, spin-polarised): 4.6 min on 16 vCPUs (Intel Xeon).", "PBEsol+U single point, 9 runs (spin-polarised): from 12 s (26 atoms, 12 k-points) to 74 s (26 atoms, 18 k-points) on 4 vCPUs (AMD EPYC), summing to 4.6 min.", "PBEsol+U search for the lowest filling of the orbitals, 3 runs (26 atoms, spin-polarised, light settings): from 2.2 min (12 k-points) to 10 min (18 k-points) on 4 vCPUs (AMD EPYC), summing to 19 min.", "PBEsol+U search for the lowest filling of the orbitals (52 atoms, 4 k-points, spin-polarised, light settings): 19 min on 16 vCPUs (Intel Xeon).", "r²SCANh single point, with its SCF unconverged, 3 runs (spin-polarised): from 2.5 min (26 atoms, 75 k-points) to 7.1 min (52 atoms, 12 k-points) on 32 vCPUs, summing to 12 min.", "r²SCANh single point, 5 runs (spin-polarised): from 2.7 min (26 atoms, 48 k-points) to 48 min (52 atoms, 12 k-points) on 32 vCPUs, summing to 2.1 h.", "r²SCANh relaxation, 3 runs (spin-polarised): from 4.8 min (26 atoms, 75 k-points, 7 steps) to 10 min (52 atoms, 12 k-points, 8 steps) on 32 vCPUs, summing to 23 min.", "PBEsol+U single point (26 atoms, 18 k-points, spin-polarised): 32 s on 4 vCPUs (AMD EPYC).", "r²SCANh relaxation, with its SCF unconverged, 2 runs (26 atoms, 48 k-points, spin-polarised): 98 s to 2.8 min each on 32 vCPUs (AMD EPYC).", "r²SCAN single point with band energies, 2 runs (26 atoms, 320 k-points, spin-polarised): 2.7 min (bands at 21 k-points) and 3.5 min (bands at 114 k-points) on 16 vCPUs (Intel Xeon).", "r²SCANh single point with band energies (26 atoms, 32 k-points, bands at 1 k-point, spin-polarised): 3.4 min on 16 vCPUs (AMD EPYC).", "Together these used 149 vCPU-hours."]}}